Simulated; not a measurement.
{"formula": "AgPb(BF4)F2", "space_group": "P1", "property": "band gap", "method": {"name": "HSE06, without phonons or spin–orbit coupling, but for the values that name the coupling", "program": "dft", "known_error": "In our tests on ten halides of Tl or Pb, HSE06 without spin–orbit coupling missed the measured gap by 0.3 eV on average, either way."}, "notes": ["The change that spin–orbit coupling makes to the gap is from HSE06 made self-consistent with it.", "In our tests on five halides of Tl or Pb, HSE06's gap with the coupling was 0.4 to 1.0 eV narrower than the measured one.", "Coordinates of k are in the reciprocal axes of the conventional cell."], "structure": {"cell": {"a": 4.401, "b": 4.971, "c": 6.885, "alpha": 68.86, "beta": 72.73, "gamma": 89.51}, "sites": [["Ag", "1a", 0, 0, 0], ["Pb", "1a", 0.7179, 0.2703, 0.4635], ["B", "1a", 0.5657, 0.5317, 0.9497], ["F", "1a", 0.138, 0.173, 0.6233], ["F", "1a", 0.3457, 0.4394, 0.1617], ["F", "1a", 0.5199, 0.3491, 0.8452], ["F", "1a", 0.5281, 0.8172, 0.8305], ["F", "1a", 0.7761, 0.8706, 0.3595], ["F", "1a", 0.8749, 0.5197, -0.0319]], "relaxed_in": "r²SCAN+rVV10", "starting_structure": "a calculated one from the Alexandria database"}, "values": {"band_gap_eV": 4.97, "gap_type": "indirect", "valence_top_at": "zone-boundary point k = (0, 0.5, 0)", "conduction_bottom_at": "zone-boundary point k = (0, 0, 0.5)", "least_direct_gap_eV": 5.3, "least_direct_gap_at": "zone-boundary point k = (0, 0.5, 0)", "band_gap_with_spin_orbit_eV": 4.65, "least_direct_gap_with_spin_orbit_eV": 4.78}, "ground_state": {"method": "r²SCAN+rVV10", "program": "dft", "energy_above_hull_meV_per_atom": 60, "band_gap_eV": 3.56, "band_gap_with_spin_orbit_eV": 3.28, "magnetic_order": "none"}, "run_times": {"this_property": ["HSE06 single point with band energies, 2 runs (9 atoms, bands at 4 k-points): 15 s (36 k-points) and 16 s (48 k-points) on 16 vCPUs (Intel Xeon).", "HSE06+SOC single point with band energies (9 atoms, 36 k-points, bands at 4 k-points): 93 s on 16 vCPUs (Intel Xeon).", "Together these used 33 vCPU-minutes."]}}